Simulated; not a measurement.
{"formula": "Ba8CuSi16", "space_group": "Pm", "property": "plasma frequency and Fermi velocity", "method": {"name": "r²SCAN", "program": "The DFT code and BoltzTraP2 26.3.1", "known_error": "In our tests on 28 metals, its plasma frequencies missed the measured ones by 13% in the median and were mostly too high, most of all in the magnets Fe and FeSn, at 1.7 and 2.6 times the measured."}, "notes": ["BoltzTraP2 interpolated the bands from 231 irreducible k-points. The sums over the Fermi surface are at 300 K, without spin–orbit coupling. The plasma frequency is Drude's, unscreened. All electrons are taken to have one mean free path λ, which isn't calculated. Correlations that make electrons heavier are left out."], "structure": {"cell": {"a": 9.215, "b": 6.76, "c": 11.572, "beta": 90.51}, "sites": [["Ba", "1a", 0, 0, 0], ["Ba", "1a", 0.148, 0, 0.604], ["Ba", "1a", 0.4667, 0, 0.3265], ["Ba", "1a", 0.6538, 0, 0.7211], ["Ba", "1b", 0.1249, 0.5, 0.2206], ["Ba", "1b", 0.2924, 0.5, 0.8192], ["Ba", "1b", 0.63, 0.5, 0.1096], ["Ba", "1b", 0.7896, 0.5, 0.5091], ["Cu", "1a", 0.7154, 0, 0.139], ["Si", "1a", 0.046, 0, 0.3211], ["Si", "1a", 0.3387, 0, 0.8784], ["Si", "1a", 0.5404, 0, 0.0058], ["Si", "1a", 0.8318, 0, 0.444], ["Si", "1b", 0.2261, 0.5, 0.503], ["Si", "1b", 0.439, 0.5, 0.3824], ["Si", "1b", 0.7291, 0.5, 0.8244], ["Si", "1b", 0.9419, 0.5, 0.9463], ["Si", "2c", 0.3276, 0.1795, 0.0574], ["Si", "2c", 0.4411, 0.3236, 0.5616], ["Si", "2c", 0.8371, 0.1955, 0.2722], ["Si", "2c", 0.9439, 0.3236, 0.7671]], "relaxed_in": "r²SCAN", "starting_structure": "a calculated one from the Materials Project"}, "values": {"plasma_frequency_eV": 0.99, "rms_fermi_velocity_1e5_m_per_s": 2.57, "resistivity_times_mean_free_path_1e-16_ohm_m2": 147, "lowest_plasma_frequency_eV": 0.41, "highest_plasma_frequency_eV": 1.58, "resistivity_times_mean_free_path_along_best_axis_1e-16_ohm_m2": 66.5, "resistivity_times_mean_free_path_along_worst_axis_1e-16_ohm_m2": 522}, "ground_state": {"method": "r²SCAN", "program": "dft", "energy_above_hull_meV_per_atom": 31, "magnetic_order": "none"}, "notes_on_the_results": {"notes": ["The plasma frequency is 1.58 eV along b, 0.54 at 26° from the normal to the bc plane and 0.41 at 13° from [10−1], with a root mean square of 0.99. On their own k-mesh, these sums have 0.17 states per eV and atom at the Fermi level.", "The resistivity times λ is 66.5 × 10⁻¹⁶ Ω m² along b, 292 at 16° from the normal to the bc plane and 522 at 16° from c, with a harmonic mean of 147.", "The remaining notes are on the crystal's structure and ground state.", "The ground state's Fermi level lies about 0.4 eV above a gap of about 0.7 eV, with 1 electron between them for every 25 atoms."]}, "run_times": {"this_property": ["r²SCAN single point with band energies, 5 runs (25 atoms, 72 k-points): from 31 s (bands at 33 k-points) to 1.9 min (bands at 320 k-points) on 16 vCPUs (AMD EPYC), summing to 6.3 min.", "BoltzTraP2, band interpolation and Boltzmann transport, 3 runs (25 atoms): from 3 s (5 bands, 33 irreducible k-points) to 3 s (6 bands, 231 irreducible k-points) on 4 vCPUs (AMD EPYC), summing to 9 s.", "Together these used 1.7 vCPU-hours."]}}